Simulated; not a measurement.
{"formula": "TlIn2PaBr8", "space_group": "P2/m", "property": "electric field gradients and quadrupole couplings", "method": {"name": "r²SCAN+rVV10", "program": "dft", "known_error": "In our tests on 74 crystals, 83 quadrupole couplings of various elements lay typically 10% from the measured ones, and within 25% four times in five, though small ones can be far off."}, "notes": ["The gradients are for atoms at rest. Vzz is the tensor's principal value of largest size. A coupling is the size of eQVzz/h, for the isotope's tabulated quadrupole moment Q (Stone, IAEA, INDC(NDS)-0833, 2021). A site's number counts its element's sites in the structure's order.", "Spin–orbit coupling is left out, which can move the gradients at and beside Tl, In and Pa. In our tests it moved some heavy elements' by next to nothing, and Bi's in Bi₂Se₃ by over half.", "We haven't compared a gradient at Tl with measurement, so the known error doesn't cover it.", "The remaining notes are on the crystal's structure and ground state.", "Few compounds of Pa have been made, so a missing competing phase is likelier than usual.", "Where empty 5f levels set the gap, that in r²SCAN+rVV10 can be far narrower than a hybrid functional's, and we haven't tested it against measurement.", "With spin–orbit coupling a gap in r²SCAN+rVV10 is usually too narrow, so it needn't be nearer the real one than the gap without."], "caution": "Some of these results are doubtful; see the notes after them.", "structure": {"cell": {"a": 6.495, "b": 9.196, "c": 7.852, "beta": 87.92}, "sites": [["Tl", "1a", 0, 0, 0], ["In", "2l", 0.5, 0.2357, 0.5], ["Pa", "1b", 0, 0.5, 0], ["Br", "2m", 0.2857, 0, 0.328], ["Br", "2n", 0.1947, 0.5, 0.2969], ["Br", "4o", 0.2599, 0.2892, 0.8758]], "relaxed_in": "r²SCAN+rVV10", "starting_structure": "a calculated one from the Alexandria database"}, "values": {"sites": {"Tl": {"Vzz_1e21_V_per_m2": 8.81, "asymmetry": 0.93}, "In": {"Vzz_1e21_V_per_m2": 8.72, "asymmetry": 0.73, "isotope": "115In", "quadrupole_coupling_size_MHz": 163, "highest_NQR_line_MHz": 25.9}, "Pa": {"Vzz_1e21_V_per_m2": null}, "Br1": {"Vzz_1e21_V_per_m2": -12.0, "asymmetry": 0.28, "Vzz_axis": "at 88° to its shortest bond (to In)", "isotope": "79Br", "quadrupole_coupling_size_MHz": 89.8, "highest_NQR_line_MHz": 45.5}, "Br2": {"Vzz_1e21_V_per_m2": 9.08, "asymmetry": 0.37, "Vzz_axis": "towards a neighbouring Pa", "isotope": "79Br", "quadrupole_coupling_size_MHz": 67.7, "highest_NQR_line_MHz": 34.6}, "Br3": {"Vzz_1e21_V_per_m2": 8.62, "asymmetry": 0.99, "isotope": "79Br", "quadrupole_coupling_size_MHz": 64.4, "highest_NQR_line_MHz": 37.1}}}, "ground_state": {"method": "r²SCAN+rVV10", "program": "dft", "energy_above_hull_meV_per_atom": 90, "magnetic_order": "none"}, "notes_on_the_results": {"notes": ["In 10²¹ V/m², Vzz comes out as +7.06 (asymmetry 0.98) at Pa. That isn't given as a value, since the f shell may be partly filled, and this calculation can't be relied on for which of its orbitals are filled.", "By Löwdin's projections, Br1's p orbital along the axis of Vzz holds 1.91 electrons, and the two across it 1.74 each on average; Br2's p orbital along the axis of Vzz holds 1.64 electrons, and the two across it 1.77 each on average; Br3's p orbital along the axis of Vzz holds 1.65 electrons, and the two across it 1.77 each on average. These counts move charge from anions to cations, so they compare only between sites with like neighbours, and to about 0.03 electron. In our tests an imbalance of under 0.2 electron followed the gradient poorly.", "Where the asymmetry is near 1, Vzz's sign and axis say little.", "The remaining notes are on the crystal's structure and ground state.", "Started from a learned potential's guess instead, DFT relaxes the crystal into another form, with space group P2/m and 36.97 Å³ per atom, which is 11 meV per atom lower, and which the energy above the hull doesn't count."]}, "run_times": {"this_property": ["r²SCAN+rVV10 single point with electric field gradients (12 atoms, 80 k-points): 76 s on 16 vCPUs (Intel Xeon).", "r²SCAN+rVV10 single point (12 atoms, 80 k-points): 27 s on 16 vCPUs (Intel Xeon).", "Together these used 27 vCPU-minutes."]}}